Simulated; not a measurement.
{"material": "amorphous SiO₂/largely crystalline HfO₂ with an oxide layer of 50% Ga and 50% Po", "family": "dipole layers between amorphous silica and largely crystalline hafnia", "design": {"dopant": "Ga", "codopant": "Po", "share": 50}, "added_cations_1e14_per_cm2": {"Ga": 3.63, "Po": 3.63}, "method": "Learned potentials made this structure. NEP89 quenched the two films, and PET-MAD relaxed them, and then, with every mass set to 25 u, melted the middle of the stack at 5000 K, held it at 3200 K for 4.5 ps, cooled it to 1400 K in 9 ps and then to 100 K, and relaxed it. r²SCAN at 500 eV (PAW, Γ point, dipole correction) then relaxed it for up to 12 steps, towards 0.12 eV/Å. Atoms tagged 0 stayed where the potentials put them, and those tagged 2 moved as one body. The undoped stacks' and crystalline oxides' values were calculated beforehand in the DFT code, with the same PAW files. A threshold shift is the vacuum step of a blank, which is the same stack with a layer of HfO₂, less this stack's.", "check_against_measurements": "This method missed its check: for six elements, differences between mean shifts were 0.32 V off, where 0.25 was allowed and predicting no change gives 0.44. That supports a large change's direction, and not its size. The other quantities are unchecked. No measured shift was compared for Ga. No measured shift was compared for Po.", "limits": "There is no silicon channel, gate metal or fixed charge, and the layer was put at the interface by hand. The potentials have no explicit long-range electrostatics. PET-MAD's energies favour large dipoles more than r²SCAN's do, so it probably exaggerates differences between layers. The slab's free faces can set its gap. The melt's height is fixed by an assumed volume for each oxide, which the added thickness mostly repeats.", "note": "This is one small glass. Its step scatters from glass to glass by 0.6 to 1.2 V, depending on the layer, so only the mean of many is a prediction. A state's shares are as the DFT code divides it among the atoms, and another division would give other shares.", "zero_of_the_shifts": "The blank only adds HfO₂ to HfO₂, which should shift nothing, yet its vacuum step lies 0.26 ± 0.05 V from that of the stack with no layer, for an unknown cause. So the zero of these shifts is unsure by about that much, and those from the blank were mostly more negative than the measured ones.", "threshold_shift_of_all_cells_V": {"mean": -0.516, "standard_error": 0.066, "cells": 127, "mean_from_the_stack_with_no_layer": -0.252}, "r2SCAN": {"vacuum_step_hafnia_less_silica_eV": -0.248, "slab_gap_eV": 2.5, "highest_filled_state_shares": {"O": 0.93, "Si": 0.0, "Hf": 0.07, "Ga": 0.0, "Po": 0.0}, "lowest_empty_state_shares": {"O": 0.47, "Si": 0.02, "Hf": 0.02, "Ga": 0.01, "Po": 0.48}, "threshold_shift_V": -1.755, "largest_force_left_eV_per_angstrom": 0.09, "dopants": {"Ga": {"effective_coordination_number": 4.21, "oxygen_bond_angstrom": 1.888, "share_of_its_oxygens_on_Si": 0.57, "share_of_its_oxygens_on_Hf": 0.36}, "Po": {"effective_coordination_number": 4.39, "oxygen_bond_angstrom": 2.147, "share_of_its_oxygens_on_Si": 0.4, "share_of_its_oxygens_on_Hf": 0.53}}, "Si_O_Si_bridges": 40, "oxygens_on_one_Si": 16, "O_O_bonds": 0}, "structure_from_the_learned_potentials": {"cell_angstrom": [10.5, 10.5, 30.0], "elements": "O O Si O Si Si Si O O O O Si O O O O O O O Si O Si O Si O Si Si O O Si O Si O O O O O Si O O Si O Si Si O O Si O O O O Si Si O O O Si O Si O O O O O O O O Si O Si Si O Hf O O Hf O Hf O O Hf O Hf O O O O O Hf Hf O O Hf O O O O Hf O O Hf O O O O O O O Hf Hf O O O O Hf O Hf O Hf Hf O O Hf Hf Hf O O Hf O O Hf O Hf O O O O Hf O Hf O O O O O O Ga Po O Ga O Po Ga O Po O O Ga O O Po O O O O O", "tags": "0111000110110110100101010110110110111100010001011111101100011000100111012211111112222121122112112121121111221221212222211222112122222111221121211111111111111111111111", "positions_angstrom": [[1.367, 3.552, 9.303], [1.955, 7.045, 13.228], [6.864, 4.897, 9.869], [3.42, 2.315, 13.215], [2.68, 0.043, 7.508], [1.785, 3.06, 7.806], [7.221, 2.867, 6.192], [7.825, 5.739, 13.177], [8.754, 9.162, 11.234], [1.906, 1.447, 7.74], [4.962, 6.647, 20.947], [1.843, 7.898, 14.593], [5.672, 4.278, 8.895], [1.078, 1.238, 13.938], [3.239, 8.222, 15.3], [3.459, 10.0, 8.854], [4.094, 0.827, 11.119], [0.466, 3.497, 6.881], [2.461, 7.602, 8.833], [8.892, 0.631, 16.808], [6.526, 1.433, 5.79], [0.314, 10.387, 13.554], [8.234, 2.994, 7.544], [7.491, 10.092, 10.795], [9.153, 5.465, 6.814], [5.298, 4.888, 15.401], [7.342, 2.582, 11.677], [6.089, 9.77, 7.024], [7.814, 1.136, 11.151], [4.508, 9.868, 11.72], [8.081, 5.749, 9.132], [10.37, 8.922, 11.062], [1.198, 2.989, 12.018], [5.876, 3.805, 6.404], [4.049, 9.878, 13.248], [0.009, 7.36, 11.507], [6.124, 5.685, 11.135], [1.917, 3.825, 10.804], [10.291, 7.312, 8.127], [7.688, 7.738, 7.602], [4.943, 3.433, 7.715], [1.744, 3.657, 14.694], [8.811, 6.591, 7.935], [9.366, 3.856, 6.661], [3.839, 0.305, 6.36], [3.77, 8.611, 10.987], [5.399, 0.698, 6.756], [3.493, 3.396, 10.831], [7.704, 3.702, 10.601], [6.196, 7.601, 13.079], [0.856, 9.182, 14.511], [0.868, 6.238, 12.316], [6.292, 6.003, 12.74], [5.242, 8.067, 8.814], [5.766, 2.63, 12.017], [9.832, 1.058, 18.065], [3.756, 8.474, 9.385], [8.5, 3.417, 5.272], [6.584, 8.789, 8.192], [6.084, 9.682, 11.421], [0.004, 5.316, 13.358], [1.533, 9.385, 7.211], [3.312, 3.668, 7.505], [7.314, 9.8, 9.24], [8.137, 2.823, 13.135], [0.505, 9.265, 9.604], [5.182, 1.82, 7.947], [1.834, 2.579, 13.479], [5.283, 5.225, 13.783], [4.201, 2.287, 11.792], [1.046, 8.33, 8.39], [0.677, 9.914, 12.044], [8.479, 9.545, 23.194], [4.981, 0.48, 24.721], [1.763, 8.234, 20.823], [10.431, 8.139, 17.166], [8.039, 1.641, 20.609], [3.58, 2.66, 20.157], [8.454, 9.024, 21.089], [8.597, 7.054, 16.66], [10.364, 8.303, 20.4], [10.226, 5.413, 22.912], [1.475, 4.294, 23.198], [3.229, 0.157, 22.909], [3.227, 5.404, 22.903], [9.153, 9.599, 16.234], [10.229, 0.162, 22.901], [3.005, 0.666, 19.797], [8.093, 5.185, 17.499], [6.729, 6.88, 24.294], [1.477, 0.479, 24.722], [1.661, 5.374, 11.196], [4.726, 10.23, 19.273], [1.474, 2.921, 24.672], [1.968, 1.654, 16.904], [0.086, 10.264, 20.118], [4.974, 2.922, 24.676], [8.563, 0.125, 19.632], [3.227, 2.878, 22.716], [0.337, 6.957, 18.825], [6.95, 3.286, 20.579], [8.476, 5.732, 24.728], [0.932, 6.936, 15.645], [6.054, 1.504, 15.061], [1.664, 2.914, 19.455], [9.124, 8.757, 18.627], [10.228, 8.136, 22.715], [6.728, 8.134, 22.711], [6.443, 7.845, 20.676], [10.229, 6.883, 24.3], [4.978, 5.731, 24.717], [7.152, 6.799, 18.841], [10.229, 2.886, 22.714], [5.434, 1.642, 19.592], [3.229, 6.877, 24.291], [3.228, 8.13, 22.707], [10.23, 1.629, 24.296], [6.73, 0.161, 22.904], [6.729, 1.627, 24.299], [2.985, 6.643, 21.038], [7.513, 0.384, 17.657], [8.479, 0.479, 24.722], [1.478, 9.544, 23.193], [3.228, 1.627, 24.3], [1.005, 4.851, 19.077], [4.944, 3.863, 21.045], [8.478, 8.174, 24.667], [1.334, 0.787, 18.517], [4.977, 8.172, 24.665], [8.48, 2.921, 24.669], [4.978, 4.289, 23.197], [6.729, 5.409, 22.906], [8.478, 4.296, 23.199], [3.953, 3.198, 18.213], [1.694, 4.746, 17.05], [9.68, 4.558, 18.415], [1.48, 8.173, 24.666], [4.98, 9.543, 23.193], [5.004, 9.322, 21.076], [7.316, 8.405, 17.649], [1.48, 5.732, 24.723], [6.824, 10.112, 13.838], [6.723, 2.882, 22.718], [4.373, 3.575, 15.74], [4.799, 6.102, 16.384], [8.781, 1.77, 15.714], [8.836, 4.475, 13.928], [3.359, 7.167, 17.336], [8.3, 4.486, 21.143], [0.67, 5.008, 15.456], [4.765, 8.379, 18.16], [7.812, 8.349, 14.172], [2.729, 3.253, 16.625], [6.709, 9.438, 19.345], [5.727, 2.365, 17.374], [6.453, 8.495, 15.761], [6.799, 4.566, 15.92], [7.835, 1.237, 14.261], [2.952, 5.998, 19.107], [9.397, 4.588, 15.657], [5.002, 10.193, 15.086], [9.218, 0.012, 13.649], [1.346, 9.417, 17.69], [1.577, 5.124, 21.056], [6.943, 3.861, 18.6], [4.699, 0.486, 17.315]]}, "structure_after_r2SCAN": {"cell_angstrom": [10.5, 10.5, 30.0], "elements": "O O Si O Si Si Si O O O O Si O O O O O O O Si O Si O Si O Si Si O O Si O Si O O O O O Si O O Si O Si Si O O Si O O O O Si Si O O O Si O Si O O O O O O O O Si O Si Si O Hf O O Hf O Hf O O Hf O Hf O O O O O Hf Hf O O Hf O O O O Hf O O Hf O O O O O O O Hf Hf O O O O Hf O Hf O Hf Hf O O Hf Hf Hf O O Hf O O Hf O Hf O O O O Hf O Hf O O O O O O Ga Po O Ga O Po Ga O Po O O Ga O O Po O O O O O", "tags": "0111000110110110100101010110110110111100010001011111101100011000100111012211111112222121122112112121121111221221212222211222112122222111221121211111111111111111111111", "positions_angstrom": [[1.367, 3.552, 9.303], [2.166, 6.987, 13.161], [6.902, 4.851, 9.862], [3.576, 2.27, 13.143], [2.68, 0.043, 7.508], [1.785, 3.06, 7.806], [7.221, 2.867, 6.192], [8.014, 5.629, 13.118], [8.824, 9.118, 11.248], [1.906, 1.447, 7.74], [5.318, 6.447, 20.857], [2.112, 7.81, 14.547], [5.672, 4.278, 8.895], [1.281, 1.166, 13.918], [3.506, 8.122, 15.25], [3.459, 10.0, 8.854], [4.247, 0.799, 11.05], [0.466, 3.497, 6.881], [2.461, 7.602, 8.833], [9.168, 0.516, 16.765], [6.526, 1.433, 5.79], [0.529, 10.308, 13.548], [8.234, 2.994, 7.544], [7.547, 10.037, 10.8], [9.153, 5.465, 6.814], [5.546, 4.751, 15.384], [7.458, 2.544, 11.651], [6.089, 9.77, 7.024], [7.891, 1.078, 11.145], [4.592, 9.849, 11.72], [8.081, 5.749, 9.132], [10.446, 8.897, 11.08], [1.321, 2.936, 11.999], [5.876, 3.805, 6.404], [4.183, 9.924, 13.256], [0.124, 7.343, 11.537], [6.219, 5.632, 11.147], [2.002, 3.789, 10.78], [10.291, 7.312, 8.127], [7.688, 7.738, 7.602], [4.943, 3.433, 7.715], [1.958, 3.592, 14.638], [8.811, 6.591, 7.935], [9.366, 3.856, 6.661], [3.839, 0.305, 6.36], [3.798, 8.622, 10.986], [5.399, 0.698, 6.756], [3.577, 3.346, 10.752], [7.782, 3.646, 10.535], [6.404, 7.521, 13.104], [1.096, 9.08, 14.465], [1.02, 6.208, 12.301], [6.469, 5.929, 12.745], [5.242, 8.067, 8.814], [5.881, 2.629, 11.969], [10.158, 0.904, 17.992], [3.756, 8.474, 9.385], [8.5, 3.417, 5.272], [6.584, 8.789, 8.192], [6.162, 9.585, 11.443], [0.178, 5.289, 13.351], [1.533, 9.385, 7.211], [3.312, 3.668, 7.505], [7.314, 9.8, 9.24], [8.282, 2.754, 13.096], [0.505, 9.265, 9.604], [5.182, 1.82, 7.947], [2.003, 2.515, 13.438], [5.485, 5.133, 13.781], [4.329, 2.263, 11.717], [1.046, 8.33, 8.39], [0.819, 9.874, 12.013], [8.83, 9.303, 23.142], [5.332, 0.239, 24.669], [2.11, 8.017, 20.771], [10.719, 8.018, 17.102], [8.363, 1.453, 20.551], [3.877, 2.482, 20.126], [8.805, 8.83, 21.024], [8.89, 6.922, 16.566], [10.716, 8.128, 20.351], [10.577, 5.171, 22.86], [1.825, 4.052, 23.146], [3.58, -0.085, 22.858], [3.578, 5.163, 22.851], [9.419, 9.483, 16.187], [10.58, -0.08, 22.85], [3.32, 0.489, 19.713], [8.382, 5.04, 17.455], [7.079, 6.639, 24.242], [1.827, 0.237, 24.67], [1.772, 5.343, 11.158], [5.052, 10.046, 19.233], [1.825, 2.68, 24.62], [2.317, 1.485, 16.81], [0.439, 10.076, 20.024], [5.324, 2.681, 24.624], [8.9, -0.051, 19.584], [3.577, 2.637, 22.664], [0.676, 6.818, 18.737], [7.274, 3.092, 20.536], [8.826, 5.491, 24.676], [1.247, 6.814, 15.61], [6.283, 1.381, 15.05], [1.96, 2.723, 19.344], [9.426, 8.589, 18.561], [10.578, 7.894, 22.663], [7.078, 7.892, 22.659], [6.79, 7.657, 20.631], [10.579, 6.641, 24.248], [5.329, 5.49, 24.665], [7.462, 6.614, 18.747], [10.58, 2.644, 22.662], [5.738, 1.473, 19.537], [3.579, 6.636, 24.239], [3.579, 7.889, 22.655], [10.58, 1.388, 24.244], [7.08, -0.08, 22.852], [7.08, 1.386, 24.248], [3.352, 6.431, 21.005], [7.806, 0.287, 17.639], [8.83, 0.238, 24.67], [1.828, 9.303, 23.141], [3.579, 1.386, 24.248], [1.318, 4.689, 19.025], [5.265, 3.673, 20.982], [8.828, 7.933, 24.616], [1.656, 0.636, 18.441], [5.328, 7.931, 24.613], [8.831, 2.679, 24.618], [5.328, 4.048, 23.145], [7.08, 5.167, 22.854], [8.829, 4.055, 23.148], [4.262, 3.053, 18.18], [1.988, 4.615, 17.007], [9.984, 4.454, 18.363], [1.831, 7.931, 24.614], [5.33, 9.302, 23.142], [5.333, 9.109, 21.012], [7.625, 8.247, 17.593], [1.831, 5.49, 24.672], [7.05, 10.02, 13.778], [7.074, 2.641, 22.667], [4.634, 3.437, 15.696], [5.058, 5.963, 16.369], [9.004, 1.67, 15.686], [9.025, 4.404, 13.926], [3.618, 7.024, 17.318], [8.634, 4.279, 21.073], [0.923, 4.903, 15.437], [5.025, 8.22, 18.122], [8.025, 8.294, 14.111], [3.03, 3.117, 16.615], [7.041, 9.26, 19.293], [6.025, 2.216, 17.351], [6.744, 8.426, 15.719], [7.065, 4.426, 15.855], [8.04, 1.157, 14.231], [3.266, 5.853, 19.034], [9.657, 4.459, 15.631], [5.237, 10.075, 15.079], [9.434, -0.077, 13.664], [1.677, 9.264, 17.581], [1.958, 4.888, 20.98], [7.277, 3.64, 18.517], [5.024, 0.3, 17.257]]}, "run_times": ["melt and quench of 2 cells with the learned potential PET-MAD, 64 runs (166 atoms): 2,006 to 6,921 s each on 4 vCPUs (AMD EPYC, Intel Xeon).", "r²SCAN relaxation, 128 runs (166 atoms): 451 to 1,874 s each on 16 vCPUs (AMD EPYC, Intel Xeon).", "HSE06 single point, 4 runs (166 atoms): 658 to 1,834 s each on 16 vCPUs (AMD EPYC, Intel Xeon)."]}